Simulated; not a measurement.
{"formula": "CsCa(CO3)2", "space_group": "C2/c", "property": "electric field gradients and quadrupole couplings", "method": {"name": "r²SCAN", "program": "dft", "known_error": "In our tests on 74 crystals, none a known magnet or with a U, 83 quadrupole couplings lay typically 10% from the measured ones, but small ones can be far off, and in four salts with nearly degenerate d orbitals Fe's Mössbauer splittings were mostly 1.6 to 3 times too large."}, "notes": ["The gradients are for atoms at rest. Vzz is the tensor's principal value of largest size. A coupling is the size of eQVzz/h, for the isotope's tabulated quadrupole moment Q (Stone, IAEA, INDC(NDS)-0833, 2021). A site's number counts its element's sites in the structure's order.", "The gradients are those of the magnetic state, whose order, uneven filling of the orbitals or slight distortion can give a site a gradient or an asymmetry that the structure's symmetry forbids. Where it makes a site's atoms differ, the largest is given. An NQR line leaves out the hyperfine field of that order, which would split it.", "The remaining notes are on the crystal's structure and ground state.", "r²SCAN can give a metal moments that are too large, or that the real one lacks, and can choose the wrong order."], "caution": "Some of these results are doubtful; see the notes after them.", "values": {"sites": {"Cs": {"Vzz_1e21_V_per_m2": -2.67, "asymmetry": 0.88, "isotope": "133Cs", "quadrupole_coupling_size_MHz": 0.222, "highest_NQR_line_MHz": 0.044}, "Ca": {"Vzz_1e21_V_per_m2": -1.42, "asymmetry": 0.91, "isotope": "43Ca", "quadrupole_coupling_size_MHz": 1.4, "highest_NQR_line_MHz": 0.274}, "C": {"Vzz_1e21_V_per_m2": 2.92, "asymmetry": 0.11}, "O1": {"Vzz_1e21_V_per_m2": 9.16, "asymmetry": 0.1, "Vzz_axis": "towards a neighbouring C", "isotope": "17O", "quadrupole_coupling_size_MHz": 5.67, "highest_NQR_line_MHz": 1.7}, "O2": {"Vzz_1e21_V_per_m2": 9.73, "asymmetry": 0.37, "Vzz_axis": "towards a neighbouring C", "isotope": "17O", "quadrupole_coupling_size_MHz": 6.02, "highest_NQR_line_MHz": 1.76}, "O3": {"Vzz_1e21_V_per_m2": 9.74, "asymmetry": 0.45, "Vzz_axis": "towards a neighbouring C", "isotope": "17O", "quadrupole_coupling_size_MHz": 6.03, "highest_NQR_line_MHz": 1.74}}}, "structure": {"cell": {"a": 9.235, "b": 9.951, "c": 7.57, "beta": 114.47}, "sites": [["Cs", "4e", 0, 0.1062, 0.25], ["Ca", "4e", 0, 0.6353, 0.25], ["C", "8f", 0.2161, 0.3874, 0.2328], ["O", "8f", 0.086, 0.3619, 0.0855], ["O", "8f", 0.1657, 0.1918, 0.7238], ["O", "8f", 0.225, 0.5089, 0.8354]], "relaxed_in": "r²SCAN", "starting_structure": "a calculated one from the Alexandria database"}, "ground_state": {"method": "r²SCAN", "program": "dft", "energy_above_hull_meV_per_atom": 65, "magnetic_order": "ferromagnetic", "kind_of_order_is_decided_in_this_method": false}, "notes_on_the_results": {"notes": ["By Löwdin's projections, O1's p orbital along the axis of Vzz holds 1.45 electrons, and the two across it 1.66 each on average; O2's p orbital along the axis of Vzz holds 1.45 electrons, and the two across it 1.67 each on average; O3's p orbital along the axis of Vzz holds 1.45 electrons, and the two across it 1.67 each on average. These counts move charge from anions to cations, so they compare only between sites with like neighbours, and to about 0.03 electron. In our tests such counts followed large changes of a gradient, but not always those of about 10%.", "At Cs, Ca and C, a coarser mesh of k-points may change the gradient by up to a quarter, or by 0.04 × 10²¹ V/m² where it is small.", "Where the asymmetry is near 1, Vzz's sign and axis say little.", "The remaining notes are on the crystal's structure and ground state.", "The crystal's relaxation moved far from the starting structure.", "The magnetic order is undecided, since a rougher run with opposed spins, which are slight within the atomic spheres, ended near or below parallel spins and wasn't followed up.", "The crystal's carriers and moments are those of holes in its anions' p bands. A functional without exact exchange spreads such holes too far, and so can a hybrid on the same symmetric structure. A real crystal would probably trap them, on single anions or in bonds between two, and not be a magnetic metal."]}, "run_times": {"this_property": ["r²SCAN single point with electric field gradients, 2 runs (20 atoms, spin-polarised): 76 s (270 k-points) and 2.3 min (700 k-points) on 16 vCPUs (Intel Xeon).", "r²SCAN single point (20 atoms, 270 k-points, spin-polarised): 83 s on 16 vCPUs (Intel Xeon).", "Together these used 79 vCPU-minutes."]}}